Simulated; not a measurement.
{"series": "On bare monoclinic HfO₂(-111), one Hf atom takes one OCH₃ after another", "what_changes": "their number", "about": "These values are gathered from the members' own records, and the series may have further members that aren't given here. A pair of members is compared in the methods that have both. The methods disagree on it if two put it in opposite orders, each by more than any stated margin, and it's otherwise too close to tell if one is within that margin. Signs are counted likewise. A percentage is null where the mean size is within the margin. Agreement between methods doesn't show that they're right.", "quantities": [{"quantity": "the energy to take up the last ligand from its acid, in eV", "methods_and_checks": ["A model of a step in thermal atomic layer etching. Materials and reagents are varied systematically, so this pair needn't be a known or workable etch. Each value is the energy of its equation's right side less the left, so a large positive one is a very unfavourable step. What isn't in square brackets is a gas. Each gas is the one written molecule, though some would condense or form dimers, as those of Al and Ga do strongly. Plane-wave PAW DFT, with no zero-point terms. Learned potentials proposed the structures, r²SCAN+rVV10 converged them, and any other method is a single point on those. RPBE has no dispersion term, so can put a state that dispersion binds, as it does a large adsorbed molecule, far too high. This sort missed our check against whether acetylacetone etches oxide powders continuously, a little or not at all, which tests only an order. Over 9 cases, the energy of an atom's whole removal from one flat face in r²SCAN+rVV10 put 7 of 20 like pairs (35%) in the measured order, where the mark was 75% and chance gives 50%. So these energies alone don't tell which oxides an acid etches. No other acid was tested. Split afterwards, 4 of 6 pairs of one valence were right, but only 3 of the other 14. The likely reason is that these energies lack the entropy of the gas that is used up, and so favour a metal that takes more ligands. With two or more ligands on the atom, one search alone can miss a far lower form. "], "members": [{"member": "1", "note": "[surface] + CH₃OH → [Hf with 1 OCH₃, 1 H]. With 1 OCH₃, a ligand is mainly bonded to a neighbouring Hf atom.", "r²SCAN+rVV10": -1.84, "HSE06-D3(BJ)": -1.72, "rev-vdW-DF2": -1.6, "RPBE": -0.7, "ωB97M-V": -1.94}, {"member": "2", "note": "[Hf with 1 OCH₃, 1 H] + CH₃OH → [Hf with 2 OCH₃, 2 H]. With 1 OCH₃, a ligand is mainly bonded to a neighbouring Hf atom. With 2 OCH₃, 1 of the surface's own O has changed site. That state's energy includes this, on which the methods can differ much. With 2 OCH₃, a ligand is mainly bonded to a neighbouring Hf atom.", "r²SCAN+rVV10": -1.66, "HSE06-D3(BJ)": -1.57, "rev-vdW-DF2": -1.41, "RPBE": -0.49, "ωB97M-V": -1.73}, {"member": "3", "note": "[Hf with 2 OCH₃, 2 H] + CH₃OH → [Hf with 3 OCH₃, 3 H]. With 2 OCH₃, 1 of the surface's own O has changed site. That state's energy includes this, on which the methods can differ much. With 2 OCH₃, a ligand is mainly bonded to a neighbouring Hf atom. With 3 OCH₃, 1 of the surface's own O has changed site. That state's energy includes this, on which the methods can differ much. With 3 OCH₃, a ligand is mainly bonded to a neighbouring Hf atom. By a learned potential, the surface with 3 OCH₃ on its Hf atom and 3 H on its O atoms is metastable by about 0.6 eV.", "r²SCAN+rVV10": -1.11, "HSE06-D3(BJ)": -1.02, "rev-vdW-DF2": -0.9, "RPBE": -0.1, "ωB97M-V": -1.13}, {"member": "4", "note": "[Hf with 3 OCH₃, 3 H] + CH₃OH → [Hf with 4 OCH₃, 4 H]. With 3 OCH₃, 1 of the surface's own O has changed site. That state's energy includes this, on which the methods can differ much. With 3 OCH₃, a ligand is mainly bonded to a neighbouring Hf atom. With 4 OCH₃, 2 of the surface's own O have changed site. That state's energy includes this, on which the methods can differ much. By a learned potential, the surface with 4 OCH₃ on its Hf atom and 4 H on its O atoms is metastable by about 0.8 eV.", "r²SCAN+rVV10": -0.93, "HSE06-D3(BJ)": -0.84, "rev-vdW-DF2": -0.7, "RPBE": 0.33, "ωB97M-V": -0.76}], "agreement": {"margin": 0.03, "all methods but RPBE": {"on_each_member's_sign": {"agree": 4, "disagree": 0}, "on_each_pair's_order": {"agree": 6, "disagree": 0}}, "all methods": {"on_each_member's_sign": {"agree": 3, "disagree": 1}, "on_each_pair's_order": {"agree": 6, "disagree": 0}}, "HSE06-D3(BJ) against r²SCAN+rVV10": {"on_each_member's_sign": {"agree": 4, "disagree": 0}, "on_each_pair's_order": {"agree": 6, "disagree": 0}, "mean_difference": 0.0975, "mean_absolute_difference_as_percent_of_the_mean_size": 7.0, "mean_absolute_difference_in_changes_between_members_as_percent_of_their_mean_size": 2.7}, "rev-vdW-DF2 against r²SCAN+rVV10": {"on_each_member's_sign": {"agree": 4, "disagree": 0}, "on_each_pair's_order": {"agree": 6, "disagree": 0}, "mean_difference": 0.233, "mean_absolute_difference_as_percent_of_the_mean_size": 16.8, "mean_absolute_difference_in_changes_between_members_as_percent_of_their_mean_size": 4.0}, "ωB97M-V against r²SCAN+rVV10": {"on_each_member's_sign": {"agree": 4, "disagree": 0}, "on_each_pair's_order": {"agree": 6, "disagree": 0}, "mean_difference": -0.005, "mean_absolute_difference_as_percent_of_the_mean_size": 6.5, "mean_absolute_difference_in_changes_between_members_as_percent_of_their_mean_size": 26.2}, "RPBE against r²SCAN+rVV10": {"on_each_member's_sign": {"agree": 3, "disagree": 1}, "on_each_pair's_order": {"agree": 6, "disagree": 0}, "mean_difference": 1.15, "mean_absolute_difference_as_percent_of_the_mean_size": 82.7, "mean_absolute_difference_in_changes_between_members_as_percent_of_their_mean_size": 23.8}}}]}